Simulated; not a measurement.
{"material": "amorphous Ge₂₅Sb₂₅Se₂₈Te₂₂", "family": "selector and phase-change alloys", "design": {"base": "Sb", "second": "Ge", "second_percent": 25, "third": "Se", "third_percent": 28, "fourth": "Te", "fourth_percent": 22}, "nominal_atomic_percent": {"Ge": 25.0, "Sb": 25.0, "Se": 28.0, "Te": 22.0}, "method": "One cell of this glass, which learned potentials quenched from the melt and DFT then relaxed. One cell's values scatter about the glass's. The melts were cooled under a load, which was chosen to bring six trial glasses near their measured densities. So fast a quench leaves more disorder than a real glass has, and the composition may really crystallise or unmix. VASP then calculated the cells in r²SCAN+rVV10 at one k-point, without spin. A cell counts as relaxed if no force is over 0.15 eV/Å. A learned potential proposes how the ions follow a strain or a field, and directions in which it slides are pinned. That can leave one cell's modulus a fifth too high. The moduli are Voigt's averages, an upper bound. Neighbours are counted within 0.4 Å of the sum of their covalent radii but not across four-membered rings, and their means are over the atoms. The mean bond length averages each kind of bond's median. The formation energy is from the elements' crystals and molecules, whose runs had their own cutoff and k-meshes, with no correction. The electrons' responses are plain r²SCAN's. The spectrum is of independent electrons on a finer mesh, with the empty bands raised by HSE06's shift. Tauc's line is fitted where α is 100,000 to 400,000 per cm. The index is at 1550 nm, from that spectrum alone. The index leaves out the defects' absorption, below the Tauc gap or under 0.25 eV in r²SCAN. A nearly gapless cell's index can be a fifth from the others'.", "check_against_measurements": {"summary": "Against measurements on chalcogenide films and glasses, this method's mean error, and its root-mean-square error in a change, were: density 3% low and 4% (32 cases, and 1 with no value); Young's modulus 14% low and 20% (32 cases); index 7% high and 11% (18 cases); dielectric constant κ 4% high and 24% (8 cases, and 2 with no value); Tauc gap 22% low and 29% (27 cases). Over amorphous materials of all sorts, they were 1% high and 2% for 50 bond lengths, and 1% high and 13% for 53 coordination numbers. Between like materials the Tauc gap did no better than predicting no change. There were too few cases to judge dielectric constant κ. No formation energy or thermal conductivity was compared.", "properties": {"density": {"bar": "met", "least_change_taken_as_resolved": "10%"}, "Young's modulus": {"bar": "missed, with an error in a change of 20%, against a bar of 13% and 44% for predicting no change", "least_change_taken_as_resolved": "22%"}, "refractive index": {"bar": "missed, with an error in a change of 11%, against a bar of 3.5% and 22% for predicting no change", "least_change_taken_as_resolved": "13%"}, "mean bond length": {"bar": "missed, with an error in a change of 2.7% among films, against a bar of 2% and 22% for predicting no change", "least_change_taken_as_resolved": "4%"}, "mean coordination number": {"bar": "missed, with an error in a change of 13% (15% among films), against a bar of 10% and 69% for predicting no change", "least_change_taken_as_resolved": "17%"}}, "failed": {"Tauc gap, between like materials": "an error in a change of 29%, against a bar of 9% and 24% for predicting no change"}}, "atoms_in_the_cell": {"Ge": 24, "Sb": 24, "Se": 27, "Te": 21}, "density_g_per_cm3": 5.36, "youngs_modulus_gpa": 25.172, "mean_coordination": 2.792, "mean_bond_length_angstrom": 2.66, "formation_energy_ev_per_atom": -0.059, "refractive_index": 4.116, "tauc_gap_ev": 0.793, "bulk_modulus_gpa": 20.259, "shear_modulus_gpa": 9.735, "hse06_gap_between_levels_at_gamma_ev": 0.969, "failures": ["It gave no response to a field. The electrons didn't reach self-consistency."], "structure_from_the_learned_potential": {"cubic_cell_side_angstrom": 14.258, "positions_angstrom": {"Ge": [[3.587, 9.75, 0.286], [4.402, 4.849, 13.848], [3.087, 6.512, 7.187], [4.719, 2.831, 2.263], [0.798, 9.388, 4.407], [3.449, 5.044, 9.124], [14.143, 0.132, 12.026], [7.265, 4.253, 11.731], [5.231, 10.936, 8.205], [11.62, 1.865, 7.279], [3.902, 11.232, 4.506], [10.324, 10.076, 11.864], [13.601, 12.405, 5.526], [1.474, 5.133, 5.962], [9.76, 5.981, 6.469], [6.242, 13.77, 12.25], [11.247, 9.242, 4.473], [1.145, 5.529, 12.657], [13.529, 2.432, 0.072], [3.457, 13.065, 10.262], [13.094, 13.09, 0.872], [5.521, 2.556, 10.974], [8.878, 3.65, 13.525], [7.618, 4.97, 7.647]], "Sb": [[0.337, 1.734, 6.279], [9.135, 8.178, 0.347], [7.679, 13.775, 6.136], [10.352, 6.091, 1.94], [11.204, 10.099, 1.205], [8.311, 4.071, 1.861], [5.043, 7.699, 5.831], [11.584, 14.236, 5.187], [3.954, 7.309, 10.541], [9.021, 9.344, 8.49], [1.027, 3.823, 9.4], [6.161, 11.103, 12.21], [10.033, 13.098, 9.236], [0.119, 10.448, 11.996], [10.747, 6.405, 10.567], [5.748, 5.31, 2.435], [7.45, 0.276, 0.241], [1.661, 13.423, 6.567], [7.061, 11.501, 2.128], [9.085, 0.168, 3.646], [8.673, 2.845, 4.695], [2.125, 5.53, 2.135], [2.731, 13.531, 3.74], [9.621, 1.192, 12.859]], "Se": [[0.085, 5.803, 0.522], [0.807, 0.254, 0.001], [7.406, 11.226, 9.626], [13.902, 4.959, 7.43], [12.269, 0.035, 8.89], [7.267, 0.835, 10.518], [11.226, 10.696, 9.6], [5.467, 2.502, 14.243], [12.654, 8.458, 2.713], [2.329, 2.952, 2.067], [6.076, 6.156, 12.548], [2.529, 2.988, 5.864], [9.697, 12.214, 6.78], [0.294, 5.748, 3.994], [10.158, 11.087, 3.444], [2.494, 7.465, 12.705], [4.682, 13.381, 8.254], [13.947, 5.595, 10.799], [3.787, 10.815, 10.96], [13.042, 2.181, 11.879], [5.08, 3.338, 8.711], [8.924, 4.575, 9.923], [3.941, 0.208, 12.093], [0.367, 11.718, 3.458], [11.206, 7.195, 8.038], [8.819, 8.2, 10.909], [9.333, 7.847, 4.934]], "Te": [[11.147, 4.948, 13.642], [12.349, 12.504, 12.503], [12.795, 10.028, 6.451], [11.272, 1.05, 0.964], [4.697, 12.202, 0.643], [5.347, 0.885, 3.878], [13.522, 1.428, 3.681], [0.978, 13.564, 9.731], [5.791, 4.988, 5.233], [8.885, 1.829, 7.555], [6.873, 8.702, 1.92], [11.139, 4.241, 4.985], [2.618, 3.45, 12.313], [1.76, 8.032, 8.81], [0.982, 10.568, 0.358], [2.579, 10.222, 6.488], [12.413, 8.473, 12.625], [3.404, 9.128, 2.956], [6.563, 7.463, 8.252], [6.35, 11.048, 5.448], [8.742, 11.918, 14.11]]}}, "structure_relaxed_by_dft": {"cubic_cell_side_angstrom": 14.32, "positions_angstrom": {"Ge": [[3.621, 9.908, 0.247], [4.279, 4.773, 13.951], [3.044, 6.616, 7.293], [4.736, 2.852, 2.271], [0.766, 9.498, 4.461], [3.456, 5.148, 9.216], [14.245, 0.087, 12.0], [7.191, 4.197, 11.814], [5.199, 11.027, 8.149], [11.774, 1.812, 7.435], [3.904, 11.309, 4.469], [10.324, 10.007, 11.965], [13.712, 12.547, 5.503], [1.446, 5.219, 6.077], [9.726, 6.091, 6.506], [6.242, 13.748, 12.304], [11.334, 9.393, 4.509], [1.093, 5.566, 12.806], [13.577, 2.445, 14.23], [3.516, 13.159, 10.264], [13.261, 13.107, 0.795], [5.478, 2.521, 10.957], [8.821, 3.585, 13.599], [7.515, 4.972, 7.699]], "Sb": [[0.362, 1.816, 6.269], [9.177, 8.213, 0.379], [7.748, 13.828, 6.135], [10.456, 6.029, 1.835], [11.324, 10.109, 1.192], [8.383, 4.006, 1.949], [5.026, 7.757, 5.889], [11.722, 0.125, 5.188], [3.971, 7.389, 10.649], [9.128, 9.279, 8.486], [1.065, 3.856, 9.555], [6.294, 11.043, 11.952], [10.094, 13.131, 9.26], [0.012, 10.431, 12.022], [10.75, 6.386, 10.584], [5.851, 5.339, 2.43], [7.55, 0.172, 0.207], [1.717, 13.608, 6.492], [7.089, 11.504, 2.14], [9.22, 0.278, 3.718], [8.775, 2.905, 4.889], [2.135, 5.569, 2.17], [2.783, 13.654, 3.672], [9.637, 1.154, 12.821]], "Se": [[0.036, 5.793, 0.631], [0.864, 0.274, 14.228], [7.467, 11.307, 9.551], [13.918, 4.903, 7.502], [12.416, 14.096, 8.774], [7.27, 0.788, 10.61], [11.231, 10.673, 9.685], [5.453, 2.489, 14.308], [12.747, 8.507, 2.796], [2.322, 2.963, 2.186], [5.988, 6.096, 12.666], [2.562, 3.092, 5.969], [9.691, 12.184, 6.83], [0.331, 5.861, 4.088], [10.315, 11.231, 3.405], [2.537, 7.43, 12.906], [4.822, 13.5, 8.306], [14.036, 5.687, 10.891], [3.848, 10.878, 10.907], [13.063, 2.098, 11.774], [5.244, 3.558, 8.7], [8.837, 4.596, 9.956], [3.935, 0.089, 12.221], [0.375, 11.821, 3.424], [11.231, 7.246, 8.109], [8.82, 8.19, 10.949], [9.415, 8.056, 5.028]], "Te": [[11.127, 4.891, 13.598], [12.396, 12.555, 12.514], [12.937, 10.167, 6.485], [11.37, 0.976, 0.855], [4.672, 12.343, 0.86], [5.327, 0.933, 3.959], [13.578, 1.573, 3.63], [1.036, 13.626, 9.678], [5.611, 5.012, 5.197], [9.046, 1.704, 7.694], [6.866, 8.68, 1.917], [11.214, 4.296, 5.088], [2.436, 3.408, 12.464], [1.748, 8.128, 8.952], [0.945, 10.594, 0.317], [2.637, 10.298, 6.501], [12.447, 8.43, 12.764], [3.401, 9.203, 2.924], [6.538, 7.484, 8.33], [6.383, 11.113, 5.404], [8.807, 11.906, 14.161]]}}, "run_times": ["melt and quench on a learned NEP in LAMMPS, and an anneal on PET-MAD-S 1.6, 6 runs (96 to 104 atoms): 905 to 1,396 s each on 4 vCPUs (AMD EPYC).", "r²SCAN+rVV10 relaxation in VASP, 6 runs (96 to 104 atoms): 670 to 2,242 s each on 16 vCPUs (AMD EPYC).", "r²SCAN response to a field in VASP, with no result: 6,214 s on 16 vCPUs (AMD EPYC).", "r²SCAN+rVV10 elastic constants in VASP, 6 runs (96 to 104 atoms): 800 to 2,424 s each on 16 vCPUs (AMD EPYC).", "HSE06 levels in VASP, 4 runs (96 to 104 atoms): 202 to 351 s each on 16 vCPUs (AMD EPYC).", "r²SCAN optical spectrum in VASP, 4 runs (96 to 104 atoms): 440 to 820 s each on 16 vCPUs (AMD EPYC, Intel Xeon).", "r²SCAN response to a field in VASP, 3 runs (96 to 104 atoms): 3,232 to 4,228 s each on 16 vCPUs (AMD EPYC, Intel Xeon).", "r²SCAN+rVV10 force constants in VASP, 3 runs (96 to 104 atoms): 713 to 943 s each on 16 vCPUs (AMD EPYC, Intel Xeon)."]}